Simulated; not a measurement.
{"formula": "Ca2Pd2Au", "space_group": "C2/c", "property": "Mössbauer parameters", "of": {"nucleus": "197Au"}, "method": {"name": "r²SCAN", "program": "dft", "known_error": "Those of linear gold(I) were 11 to 38% too small, and those of square-planar gold(III) up to 1.9 mm/s off, most of all where the measured one is near zero."}, "notes": ["Spin–orbit coupling is left out, which can move the gradients at and beside Au. In our tests it moved some heavy elements' by next to nothing, and Bi's in Bi₂Se₃ by over half.", "The line was fitted to shifts from −1.47 to +2.45 mm/s, so one outside that range may be further off."], "structure": {"cell": {"a": 9.747, "b": 5.578, "c": 8.154, "beta": 106.29}, "sites": [["Ca", "8f", 0.151, 0.143, 0.1507], ["Pd", "8f", 0.1303, 0.3694, 0.4978], ["Au", "4e", 0, 0.6976, 0.25]], "relaxed_in": "r²SCAN", "starting_structure": "a calculated one from the Alexandria database"}, "values": {"sites": {"Au": {"isomer_shift_mm_per_s": null, "quadrupole_splitting_mm_per_s": -2.13, "Vzz_1e21_V_per_m2": -20.0, "asymmetry": 0.08, "Vzz_axis": "at 19° to its shortest bond (to Pd)"}}}, "ground_state": {"method": "r²SCAN", "program": "dft", "energy_above_hull_meV_per_atom": 12, "magnetic_order": "none"}, "notes_on_the_results": {"notes": ["The parameters are for atoms at rest. Velocities are for the γ ray of 77.3 keV. The splitting has the sign of eQVzz, for the ground level's tabulated quadrupole moment Q of +547 mb (Stone, IAEA, INDC(NDS)-0833, 2021).", "At Au the isomer shift comes out as +4.87 mm/s.", "By Löwdin's projections in the DFT code, Au's d orbitals hold 9.70 electrons, and dxy + dx²−y² − (dxz + dyz)/2 − dz² is +0.02, with z along the axis of Vzz. These counts move charge from anions to cations, so they compare only between sites with like neighbours, and to about 0.03 electron. A positive imbalance makes Vzz more positive, but uneven p orbitals, which aren't counted, often outweigh it.", "The isomer shift is against a source in Pt, from the density at the nucleus by a straight line that is fitted to the measured shifts of 12 sites. It misses those by nearly a fifth of their range, so the shift isn't given as a value."]}, "run_times": {"this_property": ["r²SCAN single point with electric field gradients (10 atoms, 1,920 k-points): 2.6 min on 16 vCPUs (Intel Xeon).", "r²SCAN single point with electric field gradients on a coarser k-mesh as a check (10 atoms, 1,008 k-points): 3.6 min on 4 vCPUs (Intel Xeon).", "r²SCAN single point (10 atoms, 450 k-points): 19 s on 16 vCPUs (AMD EPYC).", "Together these used 61 vCPU-minutes."]}}